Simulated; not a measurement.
{"material": "amorphous SiO₂/largely crystalline HfO₂ with an oxide layer of 75% Na and 25% Ga", "family": "dipole layers between amorphous silica and largely crystalline hafnia", "design": {"dopant": "Ga", "codopant": "Na", "share": 75}, "added_cations_1e14_per_cm2": {"Ga": 1.81, "Na": 5.44}, "method": "Learned potentials made this structure. NEP89 quenched the two films, and PET-MAD relaxed them, and then, with every mass set to 25 u, melted the middle of the stack at 5000 K, held it at 3200 K for 4.5 ps, cooled it to 1400 K in 9 ps and then to 100 K, and relaxed it. r²SCAN at 500 eV (PAW, Γ point, dipole correction) then relaxed it for up to 12 steps, towards 0.12 eV/Å. Atoms tagged 0 stayed where the potentials put them, and those tagged 2 moved as one body. The undoped stacks' and crystalline oxides' values were calculated beforehand in the DFT code, with the same PAW files. A threshold shift is the vacuum step of a blank, which is the same stack with a layer of HfO₂, less this stack's.", "check_against_measurements": "This method missed its check: for six elements, differences between mean shifts were 0.32 V off, where 0.25 was allowed and predicting no change gives 0.44. That supports a large change's direction, and not its size. The other quantities are unchecked. No measured shift was compared for Ga. No measured shift was compared for Na.", "limits": "There is no silicon channel, gate metal or fixed charge, and the layer was put at the interface by hand. The potentials have no explicit long-range electrostatics. PET-MAD's energies favour large dipoles more than r²SCAN's do, so it probably exaggerates differences between layers. The slab's free faces can set its gap. The melt's height is fixed by an assumed volume for each oxide, which the added thickness mostly repeats.", "note": "This is one small glass. Its step scatters from glass to glass by 0.6 to 1.2 V, depending on the layer, so only the mean of many is a prediction. A state's shares are as the DFT code divides it among the atoms, and another division would give other shares.", "zero_of_the_shifts": "The blank only adds HfO₂ to HfO₂, which should shift nothing, yet its vacuum step lies 0.26 ± 0.05 V from that of the stack with no layer, for an unknown cause. So the zero of these shifts is unsure by about that much, and those from the blank were mostly more negative than the measured ones.", "threshold_shift_of_all_cells_V": {"mean": -1.174, "standard_error": 0.081, "cells": 125, "mean_from_the_stack_with_no_layer": -0.91}, "r2SCAN": {"vacuum_step_hafnia_less_silica_eV": -2.824, "slab_gap_eV": 2.447, "highest_filled_state_shares": {"O": 0.93, "Si": 0.05, "Hf": 0.0, "Na": 0.01, "Ga": 0.0}, "lowest_empty_state_shares": {"O": 0.4, "Si": 0.0, "Hf": 0.59, "Na": 0.0, "Ga": 0.0}, "threshold_shift_V": 1.401, "largest_force_left_eV_per_angstrom": 0.081, "dopants": {"Ga": {"effective_coordination_number": 3.86, "oxygen_bond_angstrom": 1.855, "share_of_its_oxygens_on_Si": 0.5, "share_of_its_oxygens_on_Hf": 0.75}, "Na": {"effective_coordination_number": 3.49, "oxygen_bond_angstrom": 2.35, "share_of_its_oxygens_on_Si": 0.88, "share_of_its_oxygens_on_Hf": 0.24}}, "Si_O_Si_bridges": 41, "oxygens_on_one_Si": 14, "O_O_bonds": 0}, "structure_from_the_learned_potentials": {"cell_angstrom": [10.5, 10.5, 28.0], "elements": "O O Si O O O O O O Si Si O Si Si Si O O O Si O O O Si O O O Si Si O O Si O O O Si O Si O O Si O O O O O Si O Si O Si Si O O Si Si Si O O O O O Si O O O O Si Si O O O O Hf Hf O Hf O O Hf O Hf O O Hf Hf O Hf O Hf O O O O O O Hf O O O O O Hf O Hf O O Hf Hf O O Hf O O O O O O O O O Hf O O O O Hf O O Hf Hf Hf O O Hf O Hf Hf O O O O O Hf O Na O O Na Na O Ga O Na Ga Na O O Na", "tags": "10000100011111010100010000011110100100011101110110011100100100010010101011121212111122212122221111112211112121212221212212112212111122222222112211111111111111", "positions_angstrom": [[5.275, 4.322, 10.019], [2.27, 1.735, 8.273], [4.449, 5.534, 6.076], [8.019, 7.15, 5.083], [8.524, 3.012, 6.308], [8.145, 3.528, 10.802], [5.318, 6.712, 5.335], [0.569, 9.319, 8.523], [6.514, 10.289, 7.573], [2.905, 0.771, 9.487], [1.793, 6.688, 11.901], [5.861, 8.823, 9.651], [1.724, 0.674, 14.21], [3.798, 8.951, 12.994], [6.81, 8.898, 8.391], [9.766, 0.323, 11.674], [5.598, 1.404, 5.71], [8.36, 8.993, 9.022], [6.651, 0.181, 5.975], [6.735, 7.722, 7.281], [9.37, 0.597, 7.727], [4.761, 9.471, 11.843], [8.494, 4.187, 7.42], [1.124, 5.967, 8.199], [9.398, 8.479, 6.774], [2.342, 7.92, 7.052], [1.857, 1.486, 6.685], [9.527, 3.681, 10.099], [4.075, 1.454, 10.246], [0.854, 7.427, 10.682], [0.576, 1.271, 11.448], [7.057, 4.287, 8.12], [6.177, 6.574, 15.519], [2.818, 5.676, 5.982], [5.484, 4.293, 8.465], [2.507, 1.571, 15.321], [4.62, 2.615, 6.208], [8.17, 0.663, 5.538], [8.886, 5.684, 7.004], [6.212, 8.945, 11.258], [2.967, 7.659, 12.458], [8.039, 1.689, 13.126], [1.88, 10.378, 6.454], [0.954, 6.106, 13.088], [0.202, 2.726, 10.807], [0.938, 6.016, 9.798], [4.791, 5.529, 7.671], [4.906, 7.632, 15.463], [7.194, 10.287, 11.489], [1.972, 9.331, 7.687], [1.638, 6.504, 6.732], [5.702, 3.644, 16.837], [2.667, 9.946, 13.637], [8.047, 2.442, 14.557], [9.27, 1.555, 6.404], [6.573, 7.714, 5.661], [2.23, 5.529, 10.736], [0.367, 1.914, 6.126], [4.869, 4.063, 5.476], [6.911, 7.621, 11.734], [4.868, 2.918, 7.81], [9.285, 6.987, 6.122], [3.149, 9.836, 8.679], [4.797, 5.97, 17.649], [9.59, 3.572, 8.448], [6.321, 9.27, 5.188], [8.365, 0.216, 12.531], [9.541, 9.507, 8.03], [1.632, 0.506, 10.531], [3.066, 2.214, 5.888], [10.114, 5.229, 10.272], [0.346, 6.641, 5.73], [4.894, 4.351, 18.78], [8.206, 4.216, 18.817], [3.275, 3.218, 18.423], [3.092, 0.65, 21.38], [8.598, 2.51, 17.801], [8.342, 9.742, 20.901], [4.874, 9.692, 18.722], [6.591, 7.337, 22.914], [10.102, 1.462, 16.786], [8.316, 7.92, 17.475], [7.994, 5.349, 17.109], [6.555, 1.825, 17.464], [10.092, 5.898, 21.391], [3.088, 4.524, 22.865], [8.345, 3.233, 22.487], [1.346, 8.124, 17.254], [4.843, 8.485, 22.485], [0.927, 2.731, 17.686], [1.343, 7.014, 21.099], [4.841, 1.768, 21.094], [4.842, 7.016, 21.096], [3.09, 9.774, 22.848], [6.483, 8.437, 19.131], [8.458, 9.502, 18.785], [1.33, 5.605, 17.257], [10.059, 0.326, 19.237], [6.748, 0.4, 19.025], [10.028, 5.257, 19.096], [10.09, 7.336, 22.914], [3.092, 5.897, 21.391], [3.057, 0.431, 19.216], [1.416, 4.307, 18.777], [4.759, 0.779, 17.325], [8.918, 10.286, 16.83], [6.591, 5.9, 21.388], [2.834, 1.549, 17.332], [10.096, 2.083, 22.908], [7.482, 3.963, 14.357], [8.342, 8.488, 22.486], [3.251, 8.43, 18.86], [8.347, 4.492, 20.908], [1.346, 1.768, 21.089], [1.338, 9.739, 20.901], [6.688, 5.644, 19.296], [6.594, 9.78, 22.857], [1.307, 0.274, 17.295], [4.848, 9.74, 20.902], [10.097, 4.526, 22.865], [1.313, 9.505, 18.818], [3.092, 2.08, 22.914], [7.147, 1.604, 15.602], [2.995, 5.594, 19.295], [4.838, 4.49, 20.908], [4.842, 3.233, 22.489], [0.374, 0.083, 14.935], [6.593, 4.526, 22.859], [2.949, 6.874, 17.592], [6.591, 7.013, 17.734], [10.153, 6.997, 17.366], [4.851, 8.564, 14.177], [8.341, 7.016, 21.097], [10.094, 0.648, 21.381], [6.592, 2.086, 22.91], [1.342, 8.483, 22.485], [6.592, 0.651, 21.382], [3.095, 7.334, 22.917], [10.092, 9.778, 22.856], [8.344, 1.767, 21.094], [10.15, 8.241, 19.05], [6.475, 3.094, 19.147], [1.345, 3.232, 22.487], [1.342, 4.488, 20.906], [6.222, 2.121, 10.51], [3.443, 6.977, 15.63], [5.218, 8.475, 16.874], [1.507, 7.578, 14.66], [10.487, 4.135, 13.381], [9.579, 2.52, 15.145], [9.433, 9.365, 15.199], [9.941, 7.656, 15.51], [9.152, 7.919, 11.381], [6.734, 4.784, 15.762], [3.306, 3.536, 10.529], [1.253, 1.593, 12.928], [8.507, 9.582, 13.669], [6.804, 5.376, 11.245]]}, "structure_after_r2SCAN": {"cell_angstrom": [10.5, 10.5, 28.0], "elements": "O O Si O O O O O O Si Si O Si Si Si O O O Si O O O Si O O O Si Si O O Si O O O Si O Si O O Si O O O O O Si O Si O Si Si O O Si Si Si O O O O O Si O O O O Si Si O O O O Hf Hf O Hf O O Hf O Hf O O Hf Hf O Hf O Hf O O O O O O Hf O O O O O Hf O Hf O O Hf Hf O O Hf O O O O O O O O O Hf O O O O Hf O O Hf Hf Hf O O Hf O Hf Hf O O O O O Hf O Na O O Na Na O Ga O Na Ga Na O O Na", "tags": "10000100011111010100010000011110100100011101110110011100100100010010101011121212111122212122221111112211112121212221212212112212111122222222112211111111111111", "positions_angstrom": [[5.258, 4.315, 10.017], [2.27, 1.735, 8.273], [4.449, 5.534, 6.076], [8.019, 7.15, 5.083], [8.524, 3.012, 6.308], [8.12, 3.497, 10.803], [5.318, 6.712, 5.335], [0.569, 9.319, 8.523], [6.514, 10.289, 7.573], [2.894, 0.758, 9.483], [1.769, 6.565, 11.897], [5.822, 8.757, 9.616], [1.608, 0.56, 14.145], [3.722, 8.872, 12.949], [6.81, 8.898, 8.391], [9.693, 0.274, 11.551], [5.598, 1.404, 5.71], [8.357, 8.992, 9.03], [6.651, 0.181, 5.975], [6.735, 7.722, 7.281], [9.37, 0.597, 7.727], [4.68, 9.395, 11.803], [8.494, 4.187, 7.42], [1.124, 5.967, 8.199], [9.398, 8.479, 6.774], [2.342, 7.92, 7.052], [1.857, 1.486, 6.685], [9.492, 3.669, 10.09], [4.048, 1.427, 10.279], [0.826, 7.364, 10.723], [0.511, 1.224, 11.383], [7.057, 4.287, 8.12], [6.03, 6.417, 15.448], [2.818, 5.676, 5.982], [5.484, 4.293, 8.465], [2.376, 1.449, 15.275], [4.62, 2.615, 6.208], [8.17, 0.663, 5.538], [8.886, 5.684, 7.004], [6.134, 8.884, 11.216], [2.933, 7.539, 12.47], [7.984, 1.597, 13.042], [1.88, 10.378, 6.454], [0.972, 5.92, 13.082], [0.162, 2.712, 10.813], [0.908, 5.986, 9.786], [4.791, 5.529, 7.671], [4.786, 7.504, 15.394], [7.106, 10.235, 11.415], [1.972, 9.331, 7.687], [1.638, 6.504, 6.732], [5.554, 3.472, 16.748], [2.563, 9.852, 13.573], [7.943, 2.327, 14.472], [9.27, 1.555, 6.404], [6.573, 7.714, 5.661], [2.202, 5.457, 10.695], [0.367, 1.914, 6.126], [4.869, 4.063, 5.476], [6.829, 7.575, 11.739], [4.868, 2.918, 7.81], [9.285, 6.987, 6.122], [3.149, 9.836, 8.679], [4.654, 5.799, 17.574], [9.59, 3.572, 8.448], [6.321, 9.27, 5.188], [8.307, 0.139, 12.419], [9.541, 9.507, 8.03], [1.594, 0.484, 10.495], [3.066, 2.214, 5.888], [10.076, 5.214, 10.266], [0.346, 6.641, 5.73], [4.753, 4.167, 18.684], [8.066, 4.017, 18.723], [3.126, 3.048, 18.339], [2.947, 0.425, 21.292], [8.457, 2.302, 17.738], [8.197, 9.517, 20.813], [4.745, 9.499, 18.626], [6.446, 7.112, 22.826], [9.972, 1.29, 16.698], [8.171, 7.733, 17.393], [7.841, 5.155, 17.025], [6.411, 1.646, 17.357], [9.947, 5.673, 21.303], [2.943, 4.299, 22.777], [8.2, 3.008, 22.399], [1.207, 7.94, 17.161], [4.698, 8.26, 22.397], [0.786, 2.537, 17.629], [1.198, 6.789, 21.011], [4.696, 1.544, 21.006], [4.697, 6.791, 21.008], [2.945, 9.549, 22.76], [6.344, 8.24, 19.066], [8.318, 9.312, 18.69], [1.185, 5.419, 17.165], [9.922, 0.12, 19.166], [6.608, 0.207, 18.93], [9.881, 5.059, 19.024], [9.945, 7.111, 22.826], [2.947, 5.672, 21.303], [2.918, 0.232, 19.14], [1.268, 4.129, 18.683], [4.621, 0.6, 17.252], [8.795, 10.107, 16.746], [6.446, 5.675, 21.3], [2.698, 1.376, 17.27], [9.951, 1.858, 22.82], [7.338, 3.826, 14.275], [8.197, 8.263, 22.398], [3.116, 8.237, 18.763], [8.202, 4.267, 20.82], [1.201, 1.543, 21.001], [1.192, 9.515, 20.813], [6.546, 5.444, 19.215], [6.449, 9.555, 22.769], [1.183, 0.09, 17.221], [4.702, 9.516, 20.814], [9.952, 4.301, 22.777], [1.183, 9.311, 18.724], [2.947, 1.855, 22.826], [7.038, 1.465, 15.502], [2.845, 5.408, 19.208], [4.693, 4.265, 20.82], [4.696, 3.008, 22.401], [0.268, -0.054, 14.871], [6.448, 4.302, 22.771], [2.8, 6.689, 17.495], [6.455, 6.826, 17.665], [10.009, 6.824, 17.251], [4.758, 8.503, 14.161], [8.196, 6.792, 21.009], [9.949, 0.424, 21.293], [6.447, 1.861, 22.822], [1.197, 8.259, 22.397], [6.447, 0.426, 21.294], [2.95, 7.109, 22.829], [9.946, 9.553, 22.768], [8.198, 1.543, 21.006], [10.01, 8.048, 18.945], [6.324, 2.901, 19.043], [1.2, 3.008, 22.399], [1.197, 4.264, 20.818], [6.185, 2.113, 10.484], [3.324, 6.851, 15.555], [5.104, 8.317, 16.817], [1.397, 7.484, 14.586], [10.586, 3.86, 13.207], [9.46, 2.407, 15.097], [9.317, 9.227, 15.088], [9.804, 7.514, 15.42], [9.066, 7.84, 11.276], [6.572, 4.627, 15.668], [3.275, 3.51, 10.382], [1.125, 1.511, 12.901], [8.468, 9.48, 13.53], [6.753, 5.321, 11.28]]}, "run_times": ["melt and quench of 2 cells with the learned potential PET-MAD, 64 runs (158 atoms): 2,685 to 6,241 s each on 4 vCPUs (AMD EPYC, Intel Xeon).", "r²SCAN relaxation, 125 runs (158 atoms): 138 to 780 s each on 16 vCPUs (AMD EPYC, Intel Xeon).", "HSE06 single point, 4 runs (158 atoms): 514 to 1,085 s each on 16 vCPUs (AMD EPYC, Intel Xeon)."]}